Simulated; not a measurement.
{"formula": "Mg3Pt3CuZn2", "space_group": "P-62m", "property": "electric field gradients and quadrupole couplings", "method": {"name": "r²SCAN", "program": "dft", "known_error": "These runs use's own PAW data, which differ from the ground state's."}, "notes": ["The gradients are for atoms at rest. Vzz is the tensor's principal value of largest size. A coupling is the size of eQVzz/h, for the isotope's tabulated quadrupole moment Q (Stone, IAEA, INDC(NDS)-0833, 2021).", "Spin–orbit coupling is left out, which can move the gradients at and beside Pt. In our tests it moved some heavy elements' by next to nothing, and Bi's in Bi₂Se₃ by over half.", "We haven't compared a gradient at Pt with measurement, so the known error doesn't cover it."], "caution": "Some of these results are doubtful; see the notes after them.", "structure": {"cell": {"a": 7.364, "c": 2.832}, "sites": [["Mg", "3f", 0.2913, 0, 0], ["Pt", "3g", 0.6305, 0, 0.5], ["Cu", "1b", 0, 0, 0.5], ["Zn", "2c", "1/3", "2/3", 0]], "relaxed_in": "r²SCAN", "starting_structure": "a calculated one from the Alexandria database"}, "values": {"sites": {"Mg": {"Vzz_1e21_V_per_m2": 0.69, "asymmetry": 0.12, "isotope": "25Mg", "quadrupole_coupling_size_MHz": 3.33, "highest_NQR_line_MHz": 0.996}, "Pt": {"Vzz_1e21_V_per_m2": -20.1, "asymmetry": 0.4, "Vzz_axis": "along c (towards a neighbouring Pt)"}, "Cu": {"Vzz_1e21_V_per_m2": 4.34, "asymmetry": 0.0, "isotope": "63Cu", "quadrupole_coupling_size_MHz": 23.1, "highest_NQR_line_MHz": 11.5}, "Zn": {"Vzz_1e21_V_per_m2": 1.5, "asymmetry": 0.0, "isotope": "67Zn", "quadrupole_coupling_size_MHz": 4.42, "highest_NQR_line_MHz": 1.33}}}, "ground_state": {"method": "r²SCAN", "program": "dft", "energy_above_hull_meV_per_atom": 77, "magnetic_order": "none"}, "notes_on_the_results": {"notes": ["By Löwdin's projections in the DFT code, Pt's d orbitals hold 9.36 electrons, and dxy + dx²−y² − (dxz + dyz)/2 − dz² is +0.11, with z along the axis of Vzz. These counts move charge from anions to cations, so they compare only between sites with like neighbours, and to about 0.03 electron. A positive imbalance makes Vzz more positive, but uneven p orbitals, which aren't counted, often outweigh it.", "The gradient at Pt is what is left of large parts that cancel.", "At Mg, Cu and Zn, a coarser mesh of k-points may change the gradient by up to a quarter, or by 0.04 × 10²¹ V/m² where it is small."]}, "run_times": {"this_property": ["r²SCAN single point with electric field gradients (9 atoms, 3,509 k-points): 1.8 min on 4 vCPUs (Intel Xeon).", "r²SCAN single point with electric field gradients on a coarser k-mesh as a check (9 atoms, 1,782 k-points): 80 s on 4 vCPUs (Intel Xeon).", "r²SCAN single point (9 atoms, 833 k-points): 22 s on 4 vCPUs (AMD EPYC).", "Together these used 14 vCPU-minutes."]}}